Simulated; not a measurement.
{"formula": "AgAuF4", "space_group": "Immm", "property": "refractive index and optical absorption", "method": {"name": "r²SCAN+rVV10 by independent particles, moved to HSE06's gap, without excitons, local fields, phonons or spin–orbit coupling", "program": "dft", "known_error": "In our tests on 54 crystals with direct gaps over 1.2 eV, it missed the refractive index measured below the gap by 3% on average, while Abbe numbers were about a quarter too high, and absorption near the edge was often only half the measured."}, "notes": ["Local fields would lower the index and the absorption most for light polarised perpendicular to its layers. In our tests on four layered semiconductors, that index less the one within the layers was 0.2 to 0.6 too high, so a large birefringence may be half the real one, and a small one many times too small or of the wrong sign. If p, d or f levels of Au form a band edge, spin–orbit coupling mixes them, which can brighten a weak or forbidden transition, though not one that parity forbids, and can shrink the spread between polarisations.", "If this gap lies between the filled and the empty d levels of Ag and Au, excitations within that shell can absorb light far below it.", "The onsets share the error of HSE06's gap. In our one test on a compound with trivalent Cu, Ag or Au, the mixed-valent AgO, HSE06's gap was a few tenths of an eV narrower than the measured one, though it often overstates other metals' gaps between d levels.", "Coordinates of k are in the reciprocal axes of the conventional cell.", "The remaining notes are on the crystal's structure and ground state.", "r²SCAN+rVV10 puts Cu's and Ag's filled d levels too high, so such a compound's gap is typically 1 to 2 eV too narrow, and can close."], "structure": {"cell": {"a": 3.215, "b": 5.961, "c": 9.714}, "sites": [["Ag", "2a", 0, 0, 0], ["Au", "2c", 0.5, 0.5, 0], ["F", "8l", 0, 0.2416, 0.3677]], "relaxed_in": "r²SCAN+rVV10", "starting_structure": "a calculated one from the Alexandria database"}, "values": {"refractive_index_at_long_wavelengths": 1.76, "electronic_permittivity": 3.1, "refractive_index_at_589_nm": 1.8, "refractive_index_at_589_nm_by_polarisation": {"along a": 1.68, "along b": 1.93, "along c": 1.78}, "birefringence_at_long_wavelengths": 0.218, "birefringence_at_589_nm": 0.243, "abbe_number": 25, "onset_of_direct_absorption_at_1_per_μm_eV": 3.61, "onset_above_band_gap_eV": 0.22, "onset_of_direct_absorption_at_10_per_μm_eV": 3.74, "direct_absorption_at_589_nm_per_μm": 0, "efficiency_of_an_ideal_solar_cell_0.5_μm_thick_by_direct_absorption_percent": 0.8}, "ground_state": {"method": "r²SCAN+rVV10", "program": "dft", "energy_above_hull_meV_per_atom": 131, "magnetic_order": "none"}, "notes_on_the_results": {"notes": ["Every transition is moved up by 1.61 eV, which makes the least direct gap 3.60 eV, as in HSE06. The band gap in HSE06 is 3.39 eV, and without phonons nothing is absorbed between the two.", "The transition across r²SCAN+rVV10's least direct gap, at the zone-boundary point k = (0.5, 0.5, 0), is forbidden or nearly so: its Kane energy 2|p|²/m is under 0.01 eV. No transition at that point up to 3.0 eV higher has a mean Kane energy of 1 eV.", "Some polarisation reaches 1 per μm at 3.60 eV, and at 3.70 eV all of them do, a spread of 0.11 eV. By axis, it is first reached at 3.60 eV along a, 3.70 eV along b and 3.60 eV along c.", "Up to 11 eV, the mean ε₂, smoothed by 0.1 eV, has 6 peaks, of which the lowest in energy and the most prominent are 1.5 at 4.0 eV, 1.8 at 6.5 eV, 7.0 at 8.3 eV and 1.7 at 10.5 eV.", "In hindsight, the test on AgO probably shows no error of HSE06's.", "The remaining notes are on the crystal's structure and ground state.", "The crystal's relaxation began in space group C2/m with 6 atoms in the primitive cell, and ended within 0.03 Å of the higher symmetry of space group Immm.", "The crystal lies 131 meV per atom above another structure of this formula, a measured one (COD 4331391) in space group I4/mcm."]}, "run_times": {"this_property": ["HSE06 single point with band energies (6 atoms, 112 k-points, bands at 3 k-points): 14 s on 16 vCPUs (Intel Xeon).", "r²SCAN+rVV10 single point with independent-particle optics (6 atoms, 160 k-points, 40-point k-mesh for the optics, 53 bands, k·p interpolation between the k-points): 40 s on 4 vCPUs (Intel Xeon).", "r²SCAN+rVV10 single point with independent-particle optics (6 atoms, 160 k-points, 1 k-point for the optics, 10 empty bands): 21 s on 4 vCPUs (Intel Xeon).", "Together these used 7.8 vCPU-minutes."]}}